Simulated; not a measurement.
{"formula": "Ba2SnIr3O12", "space_group": "C2", "property": "refractive index and optical absorption", "method": {"name": "r²SCAN by independent particles, moved to HSE06's gap, without excitons, local fields, phonons or spin–orbit coupling", "program": "dft", "known_error": "In our test on PbTe, whose gap spin–orbit coupling nearly closes, this method falsely made it a solar cell of 28% efficiency."}, "notes": ["Spin–orbit coupling, which is left out, may change the gap and this spectrum.", "The onsets share the error of HSE06's gap. In our one test on a magnet of a 4d or 5d metal HSE06's gap was about 2 eV wider than the measured one, and in 44 magnetic insulators of 3d metals it missed by 0.7 eV on average.", "The remaining notes are on the crystal's structure and ground state.", "The ground state's band edges weren't searched for again with spin–orbit coupling, so its gap with that may be too wide. The ground state's two gaps alone don't show whether spin–orbit coupling has inverted the bands.", "With spin–orbit coupling a gap in r²SCAN is usually too narrow, unless the bands are inverted, so it needn't be nearer the real one than the gap without.", "The magnetic orders were compared without spin–orbit coupling, which is strong on Ir, and can change which is lowest.", "r²SCAN can choose the wrong magnetic order, or give one to a crystal that really has none."], "caution": "Some of these results are doubtful; see the notes after them.", "structure": {"cell": {"a": 12.383, "b": 7.115, "c": 7.253, "beta": 125.75}, "sites": [["Ba", "4c", 0.1083, 0, 0.3567], ["Sn", "2a", 0, 0.5673, 0], ["Ir", "2b", 0, 0.5768, 0.5], ["Ir", "4c", 0.2478, 0.3282, 0.0053], ["O", "4c", 0.0874, 0.5951, 0.3462], ["O", "4c", 0.1143, 0.7838, 0.6752], ["O", "4c", 0.1149, 0.386, 0.6949], ["O", "4c", 0.1213, 0.7944, 0.0588], ["O", "4c", 0.1333, 0.3527, 0.102], ["O", "4c", 0.177, 0.0776, 0.8972]], "relaxed_in": "r²SCAN", "starting_structure": "a calculated one from the Alexandria database"}, "values": {"refractive_index_at_long_wavelengths": 3.34, "electronic_permittivity": 11.2, "refractive_index_at_589_nm": 2.2, "refractive_index_at_589_nm_by_polarisation": {"along b": 2.33, "at 58° from c": 2.44, "at 22° from a": 2.09}, "birefringence_at_long_wavelengths": 1.032, "birefringence_at_589_nm": 0.348, "abbe_number": null, "onset_of_direct_absorption_at_1_per_μm_eV": 1.12, "onset_above_band_gap_eV": 0.01, "onset_of_direct_absorption_at_10_per_μm_eV": 1.14, "direct_absorption_at_589_nm_per_μm": 47, "efficiency_of_an_ideal_solar_cell_0.5_μm_thick_by_direct_absorption_percent": 32.9}, "ground_state": {"method": "r²SCAN", "program": "dft", "energy_above_hull_meV_per_atom": 86, "magnetic_order": "antiferromagnetic"}, "notes_on_the_results": {"notes": ["Spin–orbit coupling takes much of r²SCAN's gap, so this spectrum, which lacks it, may be far from the real one.", "Every transition is moved up by 0.87 eV, which makes the least direct gap 1.12 eV, as in HSE06. That is also its band gap, to within 0.02 eV.", "The transition across r²SCAN's least direct gap is weak: its Kane energy 2|p|²/m is 0.04 eV, as a mean over polarisations. No transition at that point up to 3.0 eV higher has a mean Kane energy of 1 eV. But absorption is strong just above that gap, so the transition across the least direct gap doesn't describe the edge.", "Up to 8 eV, the mean ε₂, smoothed by 0.1 eV, has peaks of 13 at 1.7 eV and 5.2 at 3.1 eV.", "Light of 589 nm lies above the direct gap, so the index there is the real part of a complex one, which we haven't tested and which can change fast with the wavelength. The mean index doesn't rise from 656 nm to 486, where it is 2.95 and 1.84, so it has no Abbe number.", "Sunlight (AM1.5G) offers 44.0 mA/cm² above the band gap of 1.11 eV, of which a film 500 nm thick on a mirror, with no reflection at its front, absorbs 43.6. With only the radiative loss of a perfect absorber with that gap, a film's efficiency would be 32.9%. That is as uncertain as the absorption near the edge.", "The shift exceeds the gap that it corrects, so the strength of the absorption near the edge is uncertain. Where that absorption is strong, the index is uncertain too, even at long wavelengths. In a magnet one shift for all transitions is crude, and those within an ion's own shell, which colour many such crystals, are missing. If p, d or f levels of Ir form a band edge, spin–orbit coupling mixes them, which can brighten a weak or forbidden transition, though not one that parity forbids.", "HSE06 can hold up moments and open a false gap in a compound of a 4d or 5d metal that is really a metal, as many ruthenates and molybdates are.", "The remaining notes are on the crystal's structure and ground state.", "The crystal's relaxation began in space group R-3m with 18 atoms in the primitive cell, and didn't keep that symmetry.", "Without a U, the gap in r²SCAN of a compound with moments on an open d shell can be several times too narrow."]}, "run_times": {"this_property": ["HSE06 single point with band energies (36 atoms, 15 k-points, bands at 8 k-points, spin-polarised): 3.0 min on 16 vCPUs (Intel Xeon).", "r²SCAN single point with independent-particle optics (36 atoms, 72 k-points, 36-point k-mesh for the optics, 317 bands, k·p interpolation between the k-points, spin-polarised): 3.0 min on 16 vCPUs (Intel Xeon).", "r²SCAN single point with independent-particle optics (36 atoms, 72 k-points, 1 k-point for the optics, 92 empty bands, spin-polarised): 2.1 min on 16 vCPUs (Intel Xeon).", "Together these used 2.1 vCPU-hours."]}}